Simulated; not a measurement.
{"formula": "NdBi2O4I", "space_group": "P4/mmm", "property": "point defect", "of": {"defect": "Nd vacancy"}, "method": {"name": "r²SCAN supercell at one k-point, searched from several starting structures in PBEsol, corrected for its size, and set against HSE06's band edges", "program": "VASP 6.6.1, with our DFT code for the band edges and the permittivity, and pydefect 0.10.1 for the correction", "known_error": "This sort of defect wasn't checked systematically, but donors' levels deeper than 0.1 eV were 0.4 eV from measured ones on average, and anion vacancies' 0.6 eV, and localised holes were up to 0.8 eV too deep; formation energies were 0.5 eV off for Schottky and Frenkel pairs, nearly all in halides, and a like calculation of neutral oxygen vacancies was 0.8 eV off."}, "notes": ["Charges from +3 to −3 were calculated, in a supercell of 64 atoms whose images lie 11.3 Å apart. There, at one mean-value k-point, away from Γ, VASP relaxed 36 defect structures with PBEsol, and then, with r²SCAN, the best at each charge that the defect held. A relaxation stops, often at its first step in the second functional, once it is predicted to gain under 4 meV more in the first or 8 meV in the second, and that gain is counted. One that runs out of steps may have up to 50 meV left. The size correction (after Kumagai and Oba) uses a static permittivity of 17 to 37 by axis.", "The competing phases have Nd only as trivalent, so a real phase with another valence could raise the defect's least cost.", "At a charge of −1 or above, the vacancy's holes can bond the anions around it in many ways. So further starting structures brought those anions together, or moved one towards the empty site. The most promising new structures, if any, were also relaxed in r²SCAN, and count where it finds them clearly lower. A still lower one isn't ruled out.", "I₂ and O₂ are taken as no richer than at 1000 K and 1 bar, and all else is at 0 K.", "Each charge's spin was chosen at a k-point that splits degenerate levels, and in PBEsol unless another came close there, so a higher one may be the true one. Only the nearest neighbours are listed, so longer bonds may be left out.", "The remaining notes are on the crystal's structure and ground state.", "Nd is calculated as trivalent, with its 4f electrons held in the core, so their moment and levels are left out. Its PAW file is pslibrary's, regenerated with an added f projector that was set by agreement with VASP.", "The gap in r²SCAN is typically 20 to 30% too narrow, by our tests.", "With spin–orbit coupling a gap in r²SCAN is usually too narrow, so it needn't be nearer the real one than the gap without.", "The ground state's values with spin–orbit coupling are our DFT code's without it, plus the changes that VASP finds in r²SCAN, since our DFT code can't add it with our PAW files that hold 4f electrons in the core."], "caution": "Some of these results are doubtful; see the notes after them.", "structure": {"cell": {"a": 3.978, "c": 9.744}, "sites": [["Nd", "1a", 0, 0, 0], ["Bi", "2h", 0.5, 0.5, 0.2587], ["O", "4i", 0, 0.5, 0.1499], ["I", "1b", 0, 0, 0.5]], "relaxed_in": "r²SCAN", "starting_structure": "a measured one from the Crystallography Open Database"}, "values": {"host_band_gap_eV": 2.04, "stable_charges": null, "transition_levels": [{"charges": "-1/-2", "above_valence_band_eV": null, "below_conduction_band_eV": null}, {"charges": "-2/-3", "above_valence_band_eV": 0.58, "below_conduction_band_eV": 1.46, "kind": "hole localised at the defect"}], "formation_energy_with_fermi_level_at_valence_band_top_eV": {"+2": 6.07, "+1": 6.21, "-1": null, "-2": 7.37, "-3": 7.95}, "formation_energy_with_fermi_level_in_mid_gap_eV": 4.88, "growth_for_these_energies": {"favours_the_defect": "most", "chemical_potentials_from_elements_at_0_K_eV": {"Nd": -7.48}, "in_equilibrium_with": ["I₂ gas at 1000 K and 1 bar", "solid Nd₃Bi₅O₁₂ (structure by analogy)", "solid Bi₅O₇I from the Materials Project"]}, "opposite_growth": {"chemical_potentials_from_elements_at_0_K_eV": {"Nd": -5.35}, "in_equilibrium_with": ["elemental Bi", "solid Nd₃O₄I (structure by analogy)"], "adds_to_formation_energy_eV": 2.12}, "unpaired_electrons_outside_4f_shells": {"-2": 1, "-3": 0}, "capture_of_a_carrier": {"charge_before": -2, "captures": "electron", "zero_phonon_line_eV": 1.46, "relaxation_energy_eV": 0.98, "mean_phonon_energy_meV": 35, "huang_rhys_factor": 27.8, "classical_barrier_to_nonradiative_capture_eV": 0.06, "emission_peak_if_radiative_eV": null, "emission_width_at_300_K_eV": null}}, "ground_state": {"method": "r²SCAN", "program": "our DFT code", "energy_above_hull_meV_per_atom": 0, "magnetic_order_without_4f_moments": "none"}, "notes_on_the_results": {"notes": ["Aligned by the mean electrostatic potential, HSE06's valence-band top lies 0.35 eV below r²SCAN's, and its conduction-band bottom 0.09 eV above r²SCAN's, whose gap is 1.60 eV with the supercell's settings. These values leave out spin–orbit coupling, which narrows the ground state's gap by 0.34 eV. The 4f electrons of Nd are held in the core, so any band edge, level or trapping that they would bring is left out. Unless it is said below, a deep level stays put while those edges move, so its depth changes by that edge's shift.", "The level (−1/−2) isn't given: a further hole may well be held like the one before it, but this method can't show how deeply. At the level (−2/−3) the hole is localised on a single O (one with 2 Bi and 1 Nd neighbours). Its energy is taken from the orbital that it empties, in the distorted cell with that orbital filled, since r²SCAN would spread it out, and moves with the valence-band top from r²SCAN to HSE06.", "At a charge of −3, its 8 nearest O (at first 2.47 Å away) move about 0.15 Å outwards. At a charge of +1, with two unpaired electrons and 87% of the atoms' spin on two O, its 8 nearest O (at first 2.47 Å away) move by up to 0.2 Å outwards and 0.8 Å inwards, and two O have formed a bond of 1.25 Å. At a charge of +2, with one unpaired electron and 73% of the atoms' spin on two O, one O atom nearby moves 1.7 Å towards the site, and then has 2 O at 1.33 to 1.39 Å, while one other O atom moves 1.6 Å. At a charge of −2 the defect has the localised hole. 76% of its orbital is on one O. The O's 2 bonds to Bi, of 2.17 Å, lengthen by 0.14 Å, and its bond to Nd, of 2.39 Å, lengthens by 0.17 Å.", "At a charge of +3 it or the atoms near it can rearrange, but the best such structure that was found misses being stable by 0.25 eV where it comes nearest: one O atom nearby moves 2.1 Å, into the empty site, and then has 2 O at 1.39 to 1.48 Å, while one other O atom moves 1.7 Å, and 4 atoms have between them formed 3 O–O bonds of 1.39 to 1.51 Å.", "At a charge of −2 the defect can capture an electron from the conduction-band bottom, which frees 1.46 eV. The atoms then move, by 4.1 amu^½ Å in mass-weighted distance, and give 0.98 eV to phonons, so the emission peaks at 0.48 eV. Of that relaxation, 0.28 eV is the correction for the cell's size, mostly for the ions' polarisation beyond it. The motion and its forces are only those within the cell. By the forces that set off that motion, the phonons' mean energy is 35 meV, and so the Huang–Rhys factor is 28. That makes the band 0.44 eV wide at half its height in the cold, and 0.57 eV at 300 K. The two states' parabolas cross 0.06 eV up, which is the classical barrier to capture without light. Any error in HSE06's gap passes into these energies. Stiff modes rule the phonons' mean energy, so the Huang–Rhys factor is a lower bound. By these energies so much of what the capture frees goes to phonons that it would hardly give light, so its peak and width are only for information. In our tests in GaN, this method's emission peaks were 0.15 to 0.9 eV too low.", "These further numbers aren't settled. By r²SCAN's own states, at +3, +2, +1, 0, −1 and −3, without the trapped one, (+1/−3) lies 0.44 eV above the valence-band top.", "Whether a charge more positive than −1 is stable isn't known, since that turns on an energy that this method can't give.", "These numbers aren't settled, and are only for information. The charges that came out stable are +2, +1, −2 and −3. With the Fermi level at the valence-band top, the formation energy came out at 6.32 eV at a charge of +3, 6.75 eV at 0 and 7.32 eV or less at −1. A bound isn't a run's energy, but that of the next charge with a weakly bound carrier added. Counted from the valence-band top, the runs put the level (+2/+1) at 0.14 eV and the level (+1/−2) at 0.39 eV.", "The remaining notes are on the crystal's structure and ground state.", "The ground state's band edges weren't searched for again with spin–orbit coupling, so its gap with that may be too wide."]}, "run_times": {"this_property": ["Our DFT code, r²SCAN single point, 2 runs (8 atoms): 6 s (64 k-points) and 10 s (256 k-points) on 4 vCPUs (Intel Xeon).", "Our DFT code, HSE06 single point with band energies (8 atoms, 64 k-points, bands at 1 k-point): 30 s on 16 vCPUs (Intel Xeon).", "Our DFT code, r²SCAN single point with band energies (8 atoms, 150 k-points, bands at 4 k-points): 7 s on 4 vCPUs (Intel Xeon).", "Our DFT code, r²SCAN DFPT Γ-point phonons, permittivity and Born charges with their ground state (8 atoms, 100 k-points, 400-point k-mesh for the field's response in a reduced basis, 864-point k-mesh for the sum of the electric susceptibility): 2.0 min on 16 vCPUs (AMD EPYC).", "pydefect, finite-size charge corrections, 45 runs: 2 to 4 s each on 4 vCPUs, summing to 1.7 min.", "Its runs, timed or not, include those on the perfect crystal, and any on an element, but not those behind its hull of competing phases."]}}